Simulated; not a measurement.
{"formula": "Sc2TaCo9", "space_group": "R-3m", "property": "electric field gradients and quadrupole couplings", "method": {"name": "r²SCAN", "program": "dft", "known_error": "In our tests on 74 crystals, none a known magnet or with a U, 83 quadrupole couplings lay typically 10% from the measured ones, but small ones can be far off, and in four salts with nearly degenerate d orbitals Fe's Mössbauer splittings were mostly 1.6 to 3 times too large."}, "notes": ["The gradients are for atoms at rest. Vzz is the tensor's principal value of largest size. A coupling is the size of eQVzz/h, for the isotope's tabulated quadrupole moment Q (Stone, IAEA, INDC(NDS)-0833, 2021). A site's number counts its element's sites in the structure's order.", "Spin–orbit coupling is left out, which can move the gradients at and beside Ta. In our tests it moved some heavy elements' by next to nothing, and Bi's in Bi₂Se₃ by over half.", "The gradients are those of the magnetic state, whose order, uneven filling of the orbitals or slight distortion can give a site a gradient or an asymmetry that the structure's symmetry forbids. Where it makes a site's atoms differ, the largest is given. An NQR line leaves out the hyperfine field of that order, which would split it.", "The remaining notes are on the crystal's structure and ground state.", "r²SCAN puts the magnetic metals Cr, Fe and Co too low in energy beside many of their compounds, so one that has been made can seem unstable, most of all where that element is among its competing phases.", "r²SCAN can give a metal moments that are too large, or that the real one lacks, and can choose the wrong order."], "caution": "Some of these results are doubtful; see the notes after them.", "structure": {"cell": {"a": 4.748, "c": 23.711}, "sites": [["Sc", "6c", 0, 0, 0.1407], ["Ta", "3a", 0, 0, 0], ["Co", "3b", 0, 0, 0.5], ["Co", "6c", 0, 0, 0.3337], ["Co", "18h", 0.166, 0.834, 0.2512]], "relaxed_in": "r²SCAN", "starting_structure": "a calculated one from the Alexandria database"}, "values": {"sites": {"Sc": {"Vzz_1e21_V_per_m2": 0.36, "asymmetry": 0.0, "Vzz_axis": "along c", "isotope": "45Sc", "quadrupole_coupling_size_MHz": 1.93, "highest_NQR_line_MHz": 0.413}, "Ta": {"Vzz_1e21_V_per_m2": 23.2, "asymmetry": 0.0, "isotope": "181Ta", "quadrupole_coupling_size_MHz": 1777, "highest_NQR_line_MHz": 381}, "Co1": {"Vzz_1e21_V_per_m2": -4.32, "asymmetry": 0.0, "isotope": "59Co", "quadrupole_coupling_size_MHz": 43.8, "highest_NQR_line_MHz": 9.39}, "Co2": {"Vzz_1e21_V_per_m2": -1.44, "asymmetry": 0.0, "isotope": "59Co", "quadrupole_coupling_size_MHz": 14.7, "highest_NQR_line_MHz": 3.14}, "Co3": {"Vzz_1e21_V_per_m2": 4.73, "asymmetry": 0.96, "isotope": "59Co", "quadrupole_coupling_size_MHz": 48.1, "highest_NQR_line_MHz": 9.29}}}, "ground_state": {"method": "r²SCAN", "program": "dft", "energy_above_hull_meV_per_atom": 87, "magnetic_order": "ferromagnetic"}, "notes_on_the_results": {"notes": ["At Ta, Co1, Co2 and Co3, a coarser mesh of k-points may change the gradient by up to a quarter, or by 0.04 × 10²¹ V/m² where it is small.", "Where the asymmetry is near 1, Vzz's sign and axis say little."]}, "run_times": {"this_property": ["r²SCAN single point with electric field gradients, 2 runs (12 atoms, spin-polarised): 58 s (784 k-points) and 88 s (1,323 k-points) on 16 vCPUs (Intel Xeon)."]}}